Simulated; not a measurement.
{"formula": "KNaTl2Cl8", "space_group": "I-4", "property": "effective masses", "method": {"name": "r²SCAN+rVV10 without spin–orbit coupling or phonons, as the bare bands' conductivity masses, averaged over each edge's carriers at 300 K", "program": "The DFT code and BoltzTraP2 26.3.1", "known_error": "We have no test on bands as narrow as its holes', whose masses depend strongly on the functional, and whose real carriers often hop as small polarons, while in our tests the electrons' masses of 12 semiconductors were 8% off HSE06's."}, "notes": ["A carrier's mass is the harmonic mean over directions.", "The distance to the next band is the least at one k-point, among the states within 0.1 eV of the edge.", "Spin–orbit coupling splits a degenerate valence top, and can make the holes' density-of-states mass lighter.", "Values are capped at 50 mₑ. A heavier mass is only rough, and the interpolation's noise can make it far too light.", "The remaining notes are on the crystal's structure and ground state.", "The gap of a halide in r²SCAN+rVV10 is typically 25 to 35% too narrow, by our tests."], "values": {"electron_mass_mₑ": 0.61, "electron_masses_by_direction_mₑ": {"in the ab plane": 0.55, "along c": 0.78}, "electron_density_of_states_mass_mₑ": 0.59, "effective_density_of_conduction_states_at_300_K_per_cm3": 1.1e+19, "conduction_bottom_at": "Γ", "distance_to_the_next_conduction_band_eV": 0.85, "hole_mass_mₑ": 5.8, "hole_masses_by_direction_mₑ": {"in the ab plane": 4.0, "along c": "over 50"}, "hole_density_of_states_mass_mₑ": 12, "effective_density_of_valence_states_at_300_K_per_cm3": 1.1e+21, "valence_top_at": "Γ", "distance_to_the_next_valence_band_eV": 0.0}, "structure": {"cell": {"a": 6.716, "c": 14.712}, "sites": [["K", "2a", 0, 0, 0], ["Na", "2c", 0, 0.5, 0.25], ["Tl", "2b", 0, 0, 0.5], ["Tl", "2d", 0, 0.5, 0.75], ["Cl", "8g", 0.1734, 0.2526, 0.4081], ["Cl", "8g", 0.1854, 0.7583, 0.834]], "relaxed_in": "r²SCAN+rVV10", "starting_structure": "a calculated one from the Alexandria database"}, "ground_state": {"method": "r²SCAN+rVV10", "program": "dft", "energy_above_hull_meV_per_atom": 12, "magnetic_order": "none"}, "notes_on_the_results": {"notes": ["Holes, whose edge lies at Γ: 4.04 mₑ in the ab plane and 50 along c, with a harmonic mean of 5.83. Their density-of-states mass, with all bands and valleys, is 12.5 mₑ. Two bands meet at the edge, to within 5 meV."]}, "run_times": {"this_property": ["r²SCAN+rVV10 single point with band energies, 2 runs (12 atoms, 32 k-points): 11 s (bands at 1 k-point) and 19 s (bands at 26 k-points) on 4 vCPUs (Intel Xeon).", "r²SCAN+rVV10 single point with band energies, 4 runs (12 atoms, 32 k-points): from 17 s (bands at 320 k-points) to 40 s (bands at 120 k-points) on 16 vCPUs, summing to 1.9 min.", "BoltzTraP2, band interpolation and Boltzmann transport (12 atoms, 9 bands, 288 irreducible k-points): 5 s on 4 vCPUs (AMD EPYC).", "Together these used 33 vCPU-minutes."]}}